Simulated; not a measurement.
{"formula": "Na2LiTiF6", "space_group": "P2_1/c", "property": "effective masses", "method": {"name": "r²SCAN+U without spin–orbit coupling or phonons, as the bare bands' conductivity masses, averaged over each edge's carriers at 300 K", "program": "The DFT code and BoltzTraP2 26.3.1"}, "notes": ["A carrier's mass is the harmonic mean over directions.", "The distance to the next band is the least at one k-point, among the states within 0.1 eV of the edge.", "A density-of-states mass is that of one band with both spins which would hold as many carriers.", "The moments are held in their order, which a real crystal may have lost at 300 K. Another order, even of nearly the same energy, can halve or double a heavy mass.", "Values are capped at 50 mₑ. A heavier mass is only rough, and the interpolation's noise can make it far too light.", "These masses can depend strongly on the U, and with the same U two codes differed by a quarter in one of our tests. Real carriers in such a crystal may hop as small polarons, which are left out.", "Coordinates of k are in the reciprocal axes of the conventional cell.", "The remaining notes are on the crystal's structure and ground state.", "In our tests on five chlorides and bromides, the gap in r²SCAN with a U was up to 1.5 eV too narrow. We have tested no fluoride, whose gap may be several eV too narrow.", "r²SCAN+U can choose the wrong magnetic order, or give one to a crystal that really has none.", "A U can give moments to a compound with one d electron that really has none, as it does the metal SrVO₃, and VO₂, whose ions really pair."], "caution": "Some of these results are doubtful; see the notes after them.", "structure": {"cell": {"a": 5.347, "b": 5.503, "c": 9.265, "beta": 123.58}, "sites": [["Na", "4e", 0.2263, 0.0604, 0.7434], ["Li", "2a", 0, 0, 0], ["Ti", "2d", 0.5, 0, 0.5], ["F", "4e", 0.1466, 0.2003, 0.4478], ["F", "4e", 0.2533, 0.7121, 0.4409], ["F", "4e", 0.3556, 0.0351, 0.2513]], "relaxed_in": "r²SCAN+U (U = 1.4 eV on Ti)", "starting_structure": "a calculated one from the Open Quantum Materials Database"}, "values": {"electron_mass_mₑ": "over 50", "electron_masses_by_direction_mₑ": {"along b": "over 50", "at 18° from the normal to the bc plane": "over 50", "at 18° from c": "over 50"}, "electron_density_of_states_mass_mₑ": 21, "effective_density_of_conduction_states_at_300_K_per_cm3": 2.5e+21, "conduction_bottom_at": "zone-boundary point k = (0.5, 0, 0)", "distance_to_the_next_conduction_band_of_its_spin_eV": 0.0, "distance_to_the_conduction_bottom_of_the_other_spin_eV": 0.65, "hole_mass_mₑ": "over 50", "hole_masses_by_direction_mₑ": {"at 7° from c": 40, "along b": "over 50", "at 7° from the normal to the bc plane": "over 50"}, "hole_density_of_states_mass_mₑ": 19, "effective_density_of_valence_states_at_300_K_per_cm3": 2.1e+21, "valence_top_at": "Γ", "distance_to_the_next_valence_band_of_its_spin_eV": 0.0, "distance_to_the_valence_top_of_the_other_spin_eV": "over 3"}, "ground_state": {"method": "r²SCAN+U", "program": "dft", "energy_above_hull_meV_per_atom": 4, "magnetic_order": "ferromagnetic", "kind_of_order_is_decided_in_this_method": false}, "notes_on_the_results": {"notes": ["Electrons, whose edge lies at the zone-boundary point k = (0.5, 0, 0): 60 mₑ along b, 120 at 18° from the normal to the bc plane and 440 at 18° from c, with a harmonic mean of 110. Their density-of-states mass, that of one band with both spins which would hold as many carriers as all their valleys do, is 21.4 mₑ. At the edge's own wavevector, the next band of its spin lies 0.03 eV higher. Among the states within 0.1 eV of the edge, that vertical distance falls to zero. The other spin's edge lies about 0.65 eV higher.", "Holes, whose edge lies at Γ: 40.3 mₑ at 7° from c, 100 along b and 230 at 7° from the normal to the bc plane, with a harmonic mean of 77. Their density-of-states mass, that of one band with both spins which would hold as many carriers as all their valleys do, is 19.1 mₑ. At the edge's own wavevector, the next band of its spin lies 0.08 eV lower. Among the states within 0.1 eV of the edge, that vertical distance falls to zero. The other spin's edge lies about 4.58 eV lower.", "The interpolation failed our checks on a uniform k-mesh of 240 points, so these masses are from one of 640, with any finer points near the band edges.", "The remaining notes are on the crystal's structure and ground state.", "The magnetic order is undecided, since the lowest states are too close to rank with confidence.", "The gap depends on the order: in r²SCAN+U and on the same k-points, another state, with opposed spins and no net moment, has a gap that is 0.05 eV wider."], "on_the_method": {"known_error": "We have no test on magnets or on bands as narrow as its electrons' and holes', whose masses depend strongly on the functional and the U, and whose real carriers often hop as small polarons."}}, "run_times": {"this_property": ["r²SCAN+U single point with band energies, 8 runs (20 atoms, 168 k-points, spin-polarised): from 24 s (bands at 52 k-points) to 1.7 min (bands at 320 k-points) on 16 vCPUs (Intel Xeon), summing to 6.7 min.", "BoltzTraP2, band interpolation and Boltzmann transport, 2 runs (20 atoms, 6 bands): 4 s (86 irreducible k-points) and 5 s (339 irreducible k-points) on 4 vCPUs (AMD EPYC).", "Together these used 1.8 vCPU-hours."]}}